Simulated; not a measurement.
{"formula": "C11H19N3O3", "space_group": "P1", "property": "orbital make-up of the electronic states", "method": {"name": "r²SCAN+rVV10, with Löwdin's projections of the states", "program": "our DFT code", "known_error": "In our tests on 61 crystals, our DFT code and VASP agreed within 0.05 eV on a centre and 1 point on a share nine times in ten, but another choice of orbitals often changes a share by 10 to 60% of itself, and typically moves a centre by 0.1 eV, or by 0.3 for an early metal's d and 0.7 for a metal's p."}, "notes": ["Our DFT code projects the states on free atoms' orbitals, made orthogonal by Löwdin's method, and our own script averages over energy, so counts and shares are approximate.", "A shell's centre is the mean energy of the middle 80% of its filled states, over all its element's atoms, and its marks are the means around their 10% and 90% points. Its count includes its share of the bonds, so a formally empty shell has one too.", "Energies are from the valence-band top, and states are counted down to −12 eV. A shell may have gaps between its marks, so its centre is a mean and needn't be a level. Weight in a distant band can pull a mark far out, and the centre too.", "The shares of the highest filled and the lowest empty state are means over any states that are degenerate with them. Those within 0.3 eV can differ, since a flatter band nearby can outweigh that state.", "The rest of the states lies in shells that aren't named, such as most elements' outer s, or in no orbital, as between the atoms.", "The remaining notes are on the crystal's structure and ground state.", "In a crystal of molecules, the gap in r²SCAN+rVV10 was typically 35 to 45% narrower than by G₀W₀ in our tests."], "caution": "Some of these results are doubtful; see the notes after them.", "values": {"filled_shells": {"C 2p": {"electrons_per_atom": 2.7, "centre_eV": -4.78, "lower_mark_eV": -8.2, "upper_mark_eV": -2.6}, "H 1s": {"electrons_per_atom": 0.7, "centre_eV": -5.08, "lower_mark_eV": -10.0, "upper_mark_eV": -2.8}, "O 2p": {"electrons_per_atom": 4.7, "centre_eV": -2.88, "lower_mark_eV": -6.5, "upper_mark_eV": -0.3}, "N 2p": {"electrons_per_atom": 3.6, "centre_eV": -4.94, "lower_mark_eV": -9.9, "upper_mark_eV": -0.4}}, "shares_within_0.3_eV_of_the_valence_band_top_percent": {"O 2p": 49, "N 2p": 25, "C 2p": 17, "H 1s": 4, "the rest": 5}, "shares_within_0.3_eV_of_the_conduction_band_bottom_percent": {"C 2p": 51, "O 2p": 18, "N 2p": 13, "H 1s": 8, "the rest": 9}, "shares_of_the_highest_filled_state_percent": {"O 2p": 45, "N 2p": 32, "C 2p": 14, "H 1s": 6, "the rest": 4}, "shares_of_the_lowest_empty_state_percent": {"C 2p": 51, "O 2p": 18, "N 2p": 13, "H 1s": 9, "the rest": 9}}, "structure": {"cell": {"a": 5.569, "b": 7.221, "c": 8.06, "alpha": 107.35, "beta": 92.27, "gamma": 105.06}, "sites": [["C", "1a", 0, 0, 0], ["C", "1a", -0.0119, 0.9317, 0.6651], ["C", "1a", 0.1973, 0.4158, 0.2798], ["C", "1a", 0.284, 0.4611, 0.7656], ["C", "1a", 0.4495, 0.0241, 0.4042], ["C", "1a", 0.4649, 0.6663, 0.8499], ["C", "1a", 0.7282, 0.0971, 0.888], ["C", "1a", 0.7574, 0.2899, 0.3328], ["C", "1a", 0.8384, 0.9162, 0.8159], ["C", "1a", 0.8605, 0.5195, 0.1493], ["C", "1a", 0.9246, 0.3457, 0.1959], ["H", "1a", 0.0762, 0.8089, 0.6288], ["H", "1a", 0.1356, 0.0737, 0.7017], ["H", "1a", 0.1073, 0.4781, 0.7171], ["H", "1a", 0.2019, 0.0412, 0.9971], ["H", "1a", 0.2189, 0.5367, 0.4035], ["H", "1a", 0.255, 0.2933, 0.3066], ["H", "1a", 0.2463, 0.3857, 0.8644], ["H", "1a", 0.3194, 0.4729, 0.1927], ["H", "1a", 0.2612, 0.0407, 0.3855], ["H", "1a", 0.3558, 0.3684, 0.6577], ["H", "1a", 0.4308, 0.8631, 0.3743], ["H", "1a", 0.5289, 0.1036, 0.5404], ["H", "1a", 0.5911, 0.004, 0.1635], ["H", "1a", 0.6734, 0.4714, 0.0778], ["H", "1a", 0.6845, 0.6121, 0.6553], ["H", "1a", 0.8717, 0.6419, 0.2705], ["H", "1a", 0.8641, 0.9192, 0.5513], ["H", "1a", 0.946, 0.9051, 0.0832], ["H", "1a", 0.9962, 0.5751, 0.0687], ["O", "1a", 0.431, 0.7818, 0.9894], ["O", "1a", 0.5641, 0.1545, 0.8337], ["O", "1a", 0.7702, 0.4192, 0.4763], ["N", "1a", 0.6105, 0.1002, 0.2883], ["N", "1a", 0.6608, 0.718, 0.7646], ["N", "1a", 0.8923, 0.1728, 0.0382]], "relaxed_in": "r²SCAN+rVV10", "starting_structure": "a measured one from the Crystallography Open Database"}, "ground_state": {"method": "r²SCAN+rVV10", "program": "our DFT code", "energy_above_hull_meV_per_atom": 133, "magnetic_order": "none"}, "notes_on_the_results": {"notes": ["What a shell has below the lowest energy that is counted, as in the 2s bands of N, O and F, is left out, so its count can be short. That limit may run through a band here, so the marks and centres of H 1s may depend on it.", "The remaining notes are on the crystal's structure and ground state.", "Its volume ends 7% smaller than in the measured structure from which it began. The calculation leaves out thermal and zero-point expansion."]}, "run_times": {"this_property": ["Our DFT code, r²SCAN+rVV10 single point with density of states (36 atoms, 80 k-points, 792-point k-mesh for the density of states): 2.4 min on 16 vCPUs (AMD EPYC)."]}}